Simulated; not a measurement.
{"formula": "Mn2CuZn9", "space_group": "P-1", "property": "altermagnetism and spin splitting", "method": {"name": "r²SCAN", "program": "dft", "known_error": "Its classing of a given order agreed with a second analysis for all 137 antiferromagnets in our tests, so it is as sure as the calculated order and structure."}, "notes": ["These values belong to the calculated collinear order, which may well not be the real one, and another order would have others.", "In the calculated order, spins are opposed in all of the Mn–Mn pairs at 2.64 Å and in none at 2.74 Å. The real crystal's pattern can be another.", "The remaining notes are on the crystal's structure and ground state.", "A non-collinear magnetic order, of which none was calculated, may be lower.", "r²SCAN can give a metal moments that are too large, or that the real one lacks, and can choose the wrong order."], "structure": {"cell": {"a": 4.647, "b": 5.975, "c": 6.058, "alpha": 84.24, "beta": 83.1, "gamma": 83.53}, "sites": [["Mn", "2i", 0.2559, 0.9145, 0.5824], ["Cu", "1a", 0, 0, 0], ["Zn", "1h", 0.5, 0.5, 0.5], ["Zn", "2i", 0.0117, 0.3229, 0.6693], ["Zn", "2i", 0.2416, 0.2496, 0.2469], ["Zn", "2i", 0.2521, 0.5892, 0.9155], ["Zn", "2i", 0.4903, 0.8374, 0.1649]], "relaxed_in": "r²SCAN", "starting_structure": "a calculated one from the Alexandria database"}, "values": {"is_altermagnet": false, "largest_spin_moment_within_a_sphere_μB": 3.55}, "ground_state": {"method": "r²SCAN", "program": "dft", "energy_above_hull_meV_per_atom": 58, "magnetic_order": "antiferromagnetic"}, "notes_on_the_results": {"notes": ["It isn't an altermagnet, since a translation takes one spin's atoms to the other's, which makes the two spins' bands the same at every k-point. None of the orders that were searched is one."]}}